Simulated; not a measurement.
{"formula": "LuIr2", "space_group": "Fd-3m", "property": "relaxed structure and ground state", "method": {"name": "rVV10", "program": "VASP 6.6.1", "in_general": "The crystal is relaxed with density functional theory in VASP, a plane-wave PAW code, using rVV10, a nonlocal van der Waals functional, with spin. DFT starts from a learned potential's guess (PET-MAD or PET-OMat) where that lies near the starting structure, and from the starting structure too where the guess goes far. A few collinear magnetic orders are tried wherever a moment survives, and the relaxation keeps the starting symmetry unless such an order lowers it. All this is at 0 K, for perfectly ordered crystals, without zero-point energy, spin–orbit coupling or a Hubbard U. VASP gives the energies, forces and stresses, and our own optimiser moves the atoms and the cell, with the stress corrected for the finite cutoff."}, "structure": {"origin_choice": 2, "cell": {"a": 7.582}, "sites": [["Lu", "8a", 0.125, 0.125, 0.125], ["Ir", "16d", 0.5, 0.5, 0.5]], "relaxed_in": "rVV10", "starting_structure": "a measured one from the Crystallography Open Database", "before_relaxation": {"space_group": "Fd-3m", "origin_choice": 2, "cell": {"a": 7.453}, "sites": [["Lu", "8a", 0.125, 0.125, 0.125], ["Ir", "16d", 0.5, 0.5, 0.5]]}}, "values": {"volume_Å3_per_atom": 18.16, "density_g_per_cm3": 17.05, "formation_energy_eV_per_atom": -0.785, "band_gap_eV": 0.0, "magnetic_order": "none"}, "measured": ["Measured at an unlisted temperature: a = 7.453 Å (Takano et al., Solid State Communications 61, 611, 1987; COD 1522985). The relaxed volume is 5.3% larger."], "notes_on_the_results": {"notes": ["Relaxed LuIr₂: space group Fd-3m, 6 atoms in the primitive cell, 18.16 Å³ per atom, 17.05 g/cm³", "Neighbours: Lu has 12 Ir at 3.14 Å and 4 Lu at 3.28 Å. Ir has 6 Ir at 2.68 Å and 6 Lu at 3.14 Å [icosahedron].", "Formation energy: −0.785 eV per atom, from hcp Lu (space group P6_3/mmc) and fcc Ir (space group Fm-3m).", "Magnetism: no moments. No lower state came from starting with parallel or opposed spins.", "Band gap (rVV10): none, so it is a metal. The density of states at the Fermi level, averaged over about 0.1 eV, is 0.61 per eV per atom."]}, "run_times": {"this_calculation": ["VASP, rVV10 single point, 9 runs (6 atoms): from 32 s (4×4×4 k-mesh, spin-polarised, light settings) to 95 s (6×6×6 k-mesh, spin-polarised, light settings) on 16 vCPUs, summing to 9.5 min.", "The learned potential PET-OMat, finite-difference Hessian to precondition DFT's relaxation (6 atoms): 9 s on 4 vCPUs (Intel Xeon).", "VASP, rVV10 relaxation (6 atoms, 6×6×6 k-mesh, 3 steps): 1.8 min on 16 vCPUs (AMD EPYC).", "VASP, rVV10 single point with band energies (6 atoms, 432 k-points, bands at 45 k-points): 70 s on 16 vCPUs (Intel Xeon).", "Together these used 3.3 vCPU-hours."]}}